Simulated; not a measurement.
{"formula": "Rb5Fe3O6", "space_group": "I-42d", "property": "electronic permittivity and Born charges", "method": {"name": "HSE06 perturbation theory, with the ions held, on the structure from r²SCAN+U (U = 2.5 eV on Fe), in its magnetic order", "program": "dft", "known_error": "In our tests of HSE06 on 15 magnetic insulators, beside four in which it gave no value or didn't finish, the electronic permittivity was typically 6% from the measured one, and no crystal's mean error was much over 10%, except in two compounds of Eu, whose values were 20 and 51% too high."}, "notes": ["The indices and the reflectance, at normal incidence, hold well below the gap and above the vibrations, and the polarisability is by Clausius and Mossotti's relation. A single permittivity is a mean over directions, and the single index and the reflectance follow from the mean electronic permittivity. The principal indices are listed lowest first, and the birefringence is their spread.", "Tensors have x along a and y in the plane of a and b, and a Born tensor is that of the atom at its site's listed position, with a row for each direction of the field. An element's sites are numbered in the structure's order.", "The structure's stability wasn't tested in HSE06.", "The remaining notes are on the crystal's structure and ground state.", "In our tests on oxides, the gap in r²SCAN with a U missed measured ones by 0.5 eV on average, and was about as often too wide as too narrow.", "r²SCAN+U can choose the wrong magnetic order, or give one to a crystal that really has none."], "caution": "The crystal's structure or ground state is in some doubt; see the notes after the results.", "structure": {"cell": {"a": 8.668, "c": 14.775}, "sites": [["Rb", "4a", 0, 0, 0], ["Rb", "8c", 0, 0, 0.2446], ["Rb", "8d", 0.2856, 0.25, 0.125], ["Fe", "4b", 0, 0, 0.5], ["Fe", "8d", 0.7591, 0.25, 0.125], ["O", "8d", 0.971, 0.25, 0.125], ["O", "16e", 0.0777, 0.1581, 0.4253]], "relaxed_in": "r²SCAN+U (U = 2.5 eV on Fe)", "starting_structure": "a calculated one from the Materials Project"}, "values": {"electronic_permittivity": 3.27, "refractive_index": 1.81, "principal_refractive_indices": [1.804, 1.804, 1.819], "birefringence": 0.015, "reflectance_below_the_gap": 0.083, "electronic_polarisability_Å3_per_formula_unit": 28.6, "electronic_permittivity_tensor": [[3.26, 0, 0], [0, 3.26, 0], [0, 0, 3.31]], "born_charges_e": [{"site": "Rb1", "mean": 1.2, "tensor": [[1.15, -0.08, 0], [0.08, 1.15, 0], [0, 0, 1.3]]}, {"site": "Rb2", "mean": 1.21, "tensor": [[1.19, -0.13, 0], [-0.06, 1.14, 0], [0, 0, 1.3]]}, {"site": "Rb3", "mean": 1.28, "tensor": [[1.36, 0, 0], [0, 1.25, -0.19], [0, -0.21, 1.21]]}, {"site": "Fe1", "mean": 2.74, "tensor": [[2.66, 0.38, 0], [-0.38, 2.66, 0], [0, 0, 2.91]]}, {"site": "Fe2", "mean": 1.43, "tensor": [[2.26, 0, 0], [0, 1.75, -1.03], [0, -1.22, 0.26]]}, {"site": "O1", "mean": -2.07, "tensor": [[-3.02, 0, 0], [0, -1.67, 0.17], [0, 0.2, -1.51]]}, {"site": "O2", "mean": -1.91, "tensor": [[-2.01, -0.86, 0.75], [-0.58, -2.03, 0.61], [0.75, 0.77, -1.69]]}]}, "ground_state": {"method": "r²SCAN+U", "program": "dft", "energy_above_hull_meV_per_atom": 3, "magnetic_order": "ferrimagnetic"}, "notes_on_the_results": {"notes": ["The remaining notes are on the crystal's structure and ground state.", "The lowest calculated mixture of competing phases rests on the fitted energy of Fe, with which that metal's compounds are usually off by 0.1 eV for each of its atoms, and seldom by over 0.3. Alloys and other metal-rich compounds of Fe are left out in r²SCAN+U, and one of them might lower the mixture."]}, "run_times": {"this_property": ["HSE06 single point (28 atoms, 2×2×2 k-mesh, spin-polarised): 6.0 min on 16 vCPUs (Intel Xeon).", "HSE06 DFPT permittivity and Born charges with their ground state (28 atoms, 2×2×2 k-mesh, further k-points of its own for the field's response, spin-polarised): 4.9 min on 32 vCPUs (AMD EPYC).", "Together these used 4.2 vCPU-hours."]}}